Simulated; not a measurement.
{"formula": "Nb3VS6", "space_group": "P6_322", "property": "magnetic moments under pressure", "method": {"name": "r²SCAN, from cells of slightly less and more volume with the shape and atoms relaxed, at 0 K", "program": "dft", "known_error": "In our tests of r²SCAN on three strongly magnetic metals, the net moment's fall with pressure was within 12% of the measured one in two of them, but three times too small in YFe₂, and in 29 crystals whose d ln m/d ln V was 1 or more, another meta-GGA found no magnetic order in half, and typically differed by a factor of two in the rest."}, "notes": ["The remaining notes are on the crystal's structure and ground state.", "r²SCAN can give a metal moments that are too large, or that the real one lacks, and can choose the wrong order."], "caution": "The crystal's structure or ground state is in some doubt; see the notes after the results.", "structure": {"cell": {"a": 5.8, "c": 12.218}, "sites": [["Nb", "2a", 0, 0, 0], ["Nb", "4f", "1/3", "2/3", 0.5024], ["V", "2c", "1/3", "2/3", 0.25], ["S", "12i", 0.0032, 0.3346, 0.372]], "relaxed_in": "r²SCAN", "starting_structure": "a calculated one from the Materials Project"}, "values": {"log_moment_slope_with_log_volume": 0.87, "hydrostatic_bulk_modulus_GPa": 97.0}, "ground_state": {"method": "r²SCAN", "program": "dft", "energy_above_hull_meV_per_atom": 0, "magnetic_order": "antiferromagnetic", "kind_of_order_is_decided_in_this_method": false}, "notes_on_the_results": {"notes": ["With 2% less and more volume (steps of 0.02 in ln V), and the shape and atoms relaxed, in the same magnetic order, the pressure changes by +2.03 and −1.85 GPa, which is a bulk modulus of 97.0 GPa. Each 1% of volume changes a by 0.28% and c by 0.43%.", "The integral of the spin density's size, which is 0.26 μB per atom, changes by −1.65% when squeezed and by +1.82% when stretched, so d ln m/d ln V is 0.87.", "The remaining notes are on the crystal's structure and ground state.", "The magnetic order is undecided, since the lowest states are too close to rank with confidence.", "The ground state's bands, in r²SCAN, touch or overlap only slightly, and that functional can close a real gap."]}, "run_times": {"this_property": ["r²SCAN relaxation in a fixed cell, 5 runs (20 atoms, 324 k-points, spin-polarised): from 41 s (1 step) to 82 s (4 steps) on 16 vCPUs (AMD EPYC), summing to 5.0 min."]}}